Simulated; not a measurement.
{"formula": "CuF", "space_group": "F-43m", "property": "relaxed structure and ground state", "method": {"name": "BEEF-vdW", "program": "VASP 6.6.1", "in_general": "The crystal is relaxed with density functional theory in VASP, a plane-wave PAW code, using BEEF-vdW, a nonlocal van der Waals functional that was trained on molecules, solids and surfaces, with spin. DFT starts from a learned potential's guess (PET-MAD or PET-OMat) where that lies near the starting structure, and from the starting structure too where the guess goes far. A few collinear magnetic orders are tried wherever a moment survives, and the relaxation keeps the starting symmetry unless such an order lowers it. All this is at 0 K, for perfectly ordered crystals, without zero-point energy, spin–orbit coupling or a Hubbard U. VASP gives the energies, forces and stresses, and our own optimiser moves the atoms and the cell, with the stress corrected for the finite cutoff.", "caveats": ["This zinc-blende CuF rests on an early report, and its existence is doubted."]}, "structure": {"cell": {"a": 4.959}, "sites": [["Cu", "4a", 0, 0, 0], ["F", "4c", 0.25, 0.25, 0.25]], "relaxed_in": "BEEF-vdW", "starting_structure": "a calculated one from the Materials Project", "before_relaxation": {"space_group": "F-43m", "cell": {"a": 4.847}, "sites": [["Cu", "4a", 0, 0, 0], ["F", "4c", 0.25, 0.25, 0.25]]}}, "values": {"volume_Å3_per_atom": 15.25, "density_g_per_cm3": 4.5, "formation_energy_eV_per_atom": -0.925, "band_gap_eV": 0.0, "magnetic_order": "none"}, "notes_on_the_results": {"notes": ["Relaxed CuF: space group F-43m, 2 atoms in the primitive cell, 15.25 Å³ per atom, 4.50 g/cm³", "Neighbours: Cu has 4 F at 2.15 Å [CuF₄ tetrahedron]. F has 4 Cu at 2.15 Å. The shortest Cu–Cu distance is 3.51 Å.", "Formation energy: −0.925 eV per atom, from fcc Cu (space group Fm-3m) and F₂ molecules.", "Magnetism: no moments. No lower state came from starting with parallel or opposed spins. The first, coarse run had moments, which died in the relaxation.", "Band gap (BEEF-vdW): none, or under 0.05 eV, as the valence and conduction bands touch or nearly do. The density of states at the Fermi level, averaged over about 0.1 eV, is 0.74 per eV per atom."]}, "run_times": {"this_calculation": ["The learned potential PET-MAD, first guess at the structure, which DFT may not use (2 atoms): 13 s on 4 vCPUs (Intel Xeon).", "VASP, BEEF-vdW single point, 6 runs (light settings): from 9 s (2 atoms, 432 k-points) to 30 s (4 atoms, 256 k-points, spin-polarised) on 16 vCPUs, summing to 1.9 min.", "The learned potential PET-OMat, finite-difference Hessian to precondition DFT's relaxation, 3 runs (2 atoms): 9 to 10 s each on 4 vCPUs (Intel Xeon), summing to 28 s.", "VASP, BEEF-vdW relaxation, 3 runs (2 atoms): from 74 s (12×12×12 k-mesh, spin-polarised, 4 steps) to 99 s (15×15×15 k-mesh, 3 steps) on 16 vCPUs (AMD EPYC), summing to 4.3 min.", "VASP, BEEF-vdW single point with band energies (2 atoms, 11×11×11 k-mesh, bands at 132 k-points): 29 s on 16 vCPUs (AMD EPYC).", "Together these used 1.8 vCPU-hours."]}}